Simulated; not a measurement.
{"formula": "ZrPd6Al5", "space_group": "Cmmm", "property": "Bader charges", "method": {"name": "r²SCAN, with Bader's analysis of the density", "program": "our DFT code", "known_error": "In our tests on over 100 crystals, our DFT code's and VASP's mean charges of an element differed by 0.01 e in the median, and by about 0.3 e at most, in perchlorates, where our DFT code's match a calculation with all the electrons."}, "notes": ["Sites are numbered by element in the order of the structure's list, and are given only where an element's atoms differ by 0.05 e or more.", "A Bader charge is not an oxidation state: in a salt it's usually smaller, and in an alloy it also counts how the atoms share the space.", "Our own script averages the atoms' charges, and gives any maximum of the density on a bond between two like atoms of a non-metal or metalloid to those atoms.", "Electrons between the atoms, as in an electride, count as an atom's unless the density has a maximum there."], "values": {"mean_charges_e": {"Zr": 1.71, "Pd": -1.64, "Al": 1.63}, "charges_of_unlike_sites_e": {"Pd1": -1.69, "Pd2": -1.62, "Al1": 1.53, "Al2": 1.52, "Al3": 1.78}, "mean_basin_volumes_Å3": {"Zr": 12.6, "Pd": 21.6, "Al": 7.7}}, "structure": {"cell": {"a": 4.407, "b": 13.197, "c": 6.207}, "sites": [["Zr", "2a", 0, 0, 0], ["Pd", "4l", 0, 0.5, 0.2632], ["Pd", "8n", 0, 0.1723, 0.2569], ["Al", "2d", 0, 0, 0.5], ["Al", "4i", 0, 0.3307, 0], ["Al", "4j", 0, 0.3371, 0.5]], "relaxed_in": "r²SCAN", "starting_structure": "a calculated one from the Alexandria database"}, "ground_state": {"method": "r²SCAN", "program": "our DFT code", "energy_above_hull_meV_per_atom": 69, "magnetic_order": "none"}, "notes_on_the_results": {"notes": ["The remaining notes are on the crystal's structure and ground state.", "The crystal's relaxation began in space group P2/m with 12 atoms in the primitive cell, and ended within 0.03 Å of the higher symmetry of space group Cmmm."]}, "run_times": {"this_property": ["Our DFT code, r²SCAN single point with Bader charges (12 atoms, 480 k-points): 20 s on 16 vCPUs (AMD EPYC)."]}}